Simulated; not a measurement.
{"formula": "Au4Si", "space_group": "I-42m", "property": "relaxed structure and formation energy", "method": {"name": "r²SCAN", "program": "dft", "known_error": "On alloys and other crystals with few anions or none in our tests, it missed measured formation enthalpies by 0.05 eV per atom and volumes by 1.5% on average. Its competing phases and elements may have used any of our builds. Put on one zero, their energies agreed within 0.13 meV per atom in nine of ten, but about one magnetic run in fifty ended in another state."}, "notes": ["A learned potential took the relaxation's first steps, and DFT finished it. No distortion of lower symmetry was looked for, except any that an order of spins or orbitals brings, so the crystal may be unstable against one.", "The values with spin–orbit coupling rest on a further run, with no atom moved. All the others leave it out.", "The hull is built from a list of measured and predicted phases of these elements, in the same method. Most of those were relaxed by a learned potential and then loosely by DFT, which in a few left the potential's cell as it was.", "In our tests the cohesive energies of 22 transition metals missed by 0.4 eV per atom on average, and a compound carries its elements' errors in proportion.", "The states at the Fermi level are averaged over about 0.1 eV.", "The formation energy is relative to fcc Au and diamond Si.", "Our list of phases has no other structure of this formula, so none was compared."], "values": {"formation_energy_eV_per_atom": -0.02, "energy_above_hull_meV_per_atom": 0, "cohesive_energy_eV_per_atom": 3.69, "band_gap_eV": 0.0, "states_at_fermi_level_per_eV_per_atom": 0.1, "unenhanced_sommerfeld_coefficient_mJ_per_K2_per_mol_of_atoms": 0.23, "density_g_per_cm3": 15.03, "volume_Å3_per_atom": 18.03, "magnetic_order": "none", "formation_energy_with_spin_orbit_eV_per_atom": -0.024, "band_gap_with_spin_orbit_eV": 0.0, "states_at_fermi_level_with_spin_orbit_per_eV_per_atom": 0.1, "dimensions_of_bonding": 3, "is_polar": false, "nearest_neighbours_Å": {"Au–Si": 2.49}, "neighbours": {"Au": "2 Si at 2.49 and 2.55 Å (152° apart) and 8 Au (2 at 2.86, 2 at 2.95 and 4 at 3.06 Å)", "Si": "8 Au (4 at 2.49 and 4 at 2.55 Å) [triangular dodecahedron]"}, "lowest_mixture_of_other_formulas": [{"formula": "Au", "share_of_atoms": 0.6}, {"formula": "AuSi", "space_group": "Cmcm", "share_of_atoms": 0.4, "formation_energy_eV_per_atom": -0.011, "structure_is_from": "OQMD"}], "energy_above_that_mixture_meV_per_atom": -15}, "structure": {"cell": {"a": 5.709, "c": 5.532}, "sites": [["Au", "8i", 0.2045, 0.2045, 0.3377], ["Si", "2a", 0, 0, 0]], "relaxed_in": "r²SCAN", "before_relaxation": {"source": "a calculated one from the Open Quantum Materials Database", "space_group": "I-42m", "cell": {"a": 5.775, "c": 5.575}, "sites": [["Au", "8i", 0.2051, 0.2051, 0.3378], ["Si", "2a", 0, 0, 0]]}}, "notes_on_the_results": {"notes": ["The relaxed crystal is itself among the listed phases, one from OQMD.", "No lower state came from starting with parallel spins.", "Its electrons could fill whole bands, but these overlap the next by at least 1.93 eV."]}, "run_times": {"relaxation_and_ground_state": ["The learned potential PET-MAD, first guess at the structure, which DFT may not use (5 atoms): 11 s on 4 vCPUs (Intel Xeon).", "r²SCAN single point, 5 runs (5 atoms): from 6 s (7×7×7 k-mesh, spin-polarised, light settings) to 11 s (5×5×5 k-mesh, spin-polarised) on 4 vCPUs, summing to 39 s.", "r²SCAN relaxation (5 atoms, 8×8×8 k-mesh, 7 steps): 11 s on 4 vCPUs (AMD EPYC 9R45).", "r²SCAN single point with band energies (5 atoms, 8×8×8 k-mesh, bands at 212 k-points): 25 s on 4 vCPUs (Intel Xeon 6975P-C).", "r²SCAN single point with density of states (5 atoms, 192 k-points, 1,536-point k-mesh for the density of states): 16 s on 4 vCPUs (Intel Xeon).", "r²SCAN+SOC single point with density of states (5 atoms, 192 k-points, 1,536-point k-mesh for the density of states): 8 s on 16 vCPUs (Intel Xeon 6975P-C).", "Together these used 8.9 vCPU-minutes."]}}